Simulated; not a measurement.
{"formula": "Rb3Ac2US6", "space_group": "C2/m", "property": "relaxed structure and formation energy", "method": {"name": "r²SCAN+rVV10", "program": "dft", "known_error": "On compounds of Pa to Cm in our tests, with or without rVV10, it missed over 50 measured formation enthalpies by 0.07 to 0.08 eV per atom and 147 volumes by 2.2% on average."}, "notes": ["A learned potential took the relaxation's first steps, and DFT finished it. No distortion of lower symmetry was looked for, except any that an order of spins or orbitals brings, so the crystal may be unstable against one.", "The values with spin–orbit coupling rest on a further run, with no atom moved and the spins started along c. All the others leave it out. With Pa to Cm we haven't tested the coupling's effect on the formation energy against measurement, and it can differ much between functionals and between programs.", "The hull is built from a list of measured and predicted phases of these elements, in the same method. Most of those were relaxed by a learned potential and then loosely by DFT, which in a few left the potential's cell as it was.", "In our tests the cohesive energies of Th to Cm missed by up to 1 eV per atom.", "A label such as Rb1 counts that element's sites, in the structure's order.", "The formation energy is relative to bcc Rb, fcc Ac, α-U and orthorhombic S₈.", "Our list of phases has no other structure of this formula, so none was compared.", "A partly filled 5f shell has several states in r²SCAN, and a calculation can end in one that is up to 0.1 eV per atom above the lowest, with another gap and another ranking of the magnetic orders.", "The moments on uranium are the spins alone, without the orbital moment, which opposes the spin and is usually as large or larger. The real moments on uranium, and their order, may be quite different, or they may vanish.", "Actinium and uranium have no stable isotopes, so this crystal is radioactive.", "r²SCAN+rVV10 can choose the wrong magnetic order, or give one to a crystal that really has none."], "caution": "Some of these results are doubtful; see the notes after them.", "structure": {"cell": {"a": 7.547, "b": 13.072, "c": 8.024, "beta": 108.29}, "sites": [["Rb", "2a", 0, 0, 0], ["Rb", "4g", 0, 0.3321, 0], ["Ac", "4h", 0, 0.1665, 0.5], ["U", "2d", 0, 0.5, 0.5], ["S", "4i", 0.2472, 0, 0.7041], ["S", "8j", 0.2285, 0.3395, 0.7041]], "relaxed_in": "r²SCAN+rVV10", "before_relaxation": {"source": "a calculated one from the Alexandria database", "space_group": "C2/m", "cell": {"a": 7.543, "b": 13.077, "c": 8.129, "beta": 108.06}, "sites": [["Rb", "2a", 0, 0, 0], ["Rb", "4g", 0, 0.3324, 0], ["Ac", "4h", 0, 0.1665, 0.5], ["U", "2d", 0, 0.5, 0.5], ["S", "4i", 0.2507, 0, 0.6995], ["S", "8j", 0.2246, 0.3419, 0.6997]]}}, "values": {"formation_energy_eV_per_atom": -2.031, "energy_above_hull_meV_per_atom": 10, "cohesive_energy_eV_per_atom": 4.92, "band_gap_eV": 0.32, "gap_is_direct": false, "least_direct_gap_eV": 0.34, "density_g_per_cm3": 5.04, "volume_Å3_per_atom": 31.32, "magnetic_order": "ferromagnetic", "kind_of_order_is_decided_in_this_method": false, "net_moment_μB_per_formula_unit": 3.0, "formation_energy_with_spin_orbit_eV_per_atom": -2.019, "band_gap_with_spin_orbit_eV": 0.26, "dimensions_of_bonding": 3, "is_polar": false, "nearest_neighbours_Å": {"U–S": 2.88, "Ac–S": 3.0, "Rb–S": 3.34}, "neighbours": {"Rb1": "6 S (4 at 3.34 and 2 at 3.45 Å) [RbS₆ octahedron, angles 78 to 102°]", "Rb2": "6 S (4 at 3.35 and 2 at 3.44 Å) [RbS₆ octahedron, angles 78 to 100°]", "Ac": "6 S at 3.00 Å [AcS₆ octahedron, angles 82 to 96°]", "U": "6 S at 2.88 Å [US₆ octahedron, angles 86 to 94°]", "S1": "1 U at 2.88 Å, 2 Ac at 3.00 Å and 3 Rb (2 at 3.35 and 1 at 3.45 Å)", "S2": "1 U at 2.88 Å, 2 Ac at 3.00 Å and 3 Rb (1 at 3.34, 1 at 3.35 and 1 at 3.44 Å)"}, "lowest_mixture_of_other_formulas": [{"formula": "RbAcS2", "space_group": "R-3m", "share_of_atoms": 0.667, "formation_energy_eV_per_atom": -2.184, "structure_is_by_analogy": true}, {"formula": "RbUS2", "space_group": "R-3m", "share_of_atoms": 0.333, "formation_energy_eV_per_atom": -1.752, "structure_is_from": "Alexandria"}], "energy_above_that_mixture_meV_per_atom": 10}, "notes_on_the_results": {"notes": ["Through its 6 S, Ac shares edges with 3 Ac and 3 U. Through its 6 S, U shares edges with 6 Ac. That count leaves out Rb.", "The magnetic order is undecided, since the lowest states are too close to rank with confidence.", "The gap depends on the order: in r²SCAN+rVV10 and on the same k-points, another state, with opposed spins and no net moment, has a gap that is 0.08 eV wider.", "The band gap is indirect, from a point near k = (0.67, 0, −0.56) to the zone-boundary point k = (0, 1, 0). Both edges of the gap belong to the majority spin. The least direct gap within one spin lies at the zone-boundary point k = (0, 1, 0). r²SCAN puts the filled 5f levels of uranium too high and the empty ones too low, so the real gap may be much wider than r²SCAN's. Here k is in the reciprocal axes of the conventional cell.", "Spin–orbit coupling changes the gap by at most a third, and on average narrows the direct gaps by under a third of the least one, so the bands are taken not to be inverted by it."]}, "run_times": {"relaxation_and_ground_state": ["The learned potential PET-OMat, first guess at the structure, which DFT may not use (12 atoms): 8 s on 4 vCPUs (AMD EPYC).", "r²SCAN+rVV10 single point, 2 runs (12 atoms): 55 s (60 k-points, light settings) and 7.7 min (3×3×3 k-mesh, spin-polarised) on 4 vCPUs (Intel Xeon).", "r²SCAN+rVV10 single point, 13 runs (spin-polarised): from 44 s (24 atoms, 32 k-points, light settings) to 11 min (24 atoms, 60 k-points) on 16 vCPUs, summing to 46 min.", "r²SCAN+rVV10 relaxation, 2 runs (spin-polarised): 5.5 min (24 atoms, 32 k-points, 2 steps) and 5.8 min (12 atoms, 60 k-points, 6 steps) on 16 vCPUs (Intel Xeon).", "r²SCAN+rVV10 relaxation (24 atoms, 32 k-points, spin-polarised, 2 steps): 6.9 min on 32 vCPUs (Intel Xeon).", "r²SCAN+rVV10 single point with band energies, 3 runs (12 atoms, spin-polarised): from 74 s (40 k-points, bands at 13 k-points) to 3.2 min (120 k-points, bands at 95 k-points) on 16 vCPUs, summing to 6.4 min.", "r²SCAN+rVV10+SOC single point with band energies, 2 runs (12 atoms, 40 k-points): 9.4 min (bands at 13 k-points) and 16 min (with a search for the band edges over many further k-points) on 16 vCPUs (Intel Xeon).", "Together these used 28 vCPU-hours."]}}